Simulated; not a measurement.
{"formula": "Hf2MnFe", "space_group": "Fm-3m", "property": "magnetic moments under pressure", "method": {"name": "r²SCAN, from cells of slightly less and more volume with the shape and atoms relaxed, at 0 K", "program": "dft", "known_error": "In our tests of r²SCAN on three strongly magnetic metals, the net moment's fall with pressure was within 12% of the measured one in two of them, but three times too small in YFe₂, and in 29 crystals whose d ln m/d ln V was 1 or more, another meta-GGA found no magnetic order in half, and typically differed by a factor of two in the rest."}, "notes": ["The values leave out spin–orbit coupling.", "The remaining notes are on the crystal's structure and ground state.", "r²SCAN puts the magnetic metals Cr, Fe and Co too low in energy beside many of their compounds, so one that has been made can seem unstable, most of all where that element is among its competing phases.", "r²SCAN can give a metal moments that are too large, or that the real one lacks, and can choose the wrong order."], "structure": {"cell": {"a": 6.494}, "sites": [["Hf", "8c", 0.25, 0.25, 0.25], ["Mn", "4a", 0, 0, 0], ["Fe", "4b", 0.5, 0.5, 0.5]], "relaxed_in": "r²SCAN", "starting_structure": "a calculated one from the Alexandria database"}, "values": {"log_moment_slope_with_log_volume": 1.33, "hydrostatic_bulk_modulus_GPa": 93.6}, "ground_state": {"method": "r²SCAN", "program": "dft", "energy_above_hull_meV_per_atom": 115, "magnetic_order": "ferromagnetic"}, "notes_on_the_results": {"notes": ["With 2% less and more volume (steps of 0.02 in ln V), and the shape and atoms relaxed, in the same magnetic order, the pressure changes by +1.89 and −1.85 GPa, which is a bulk modulus of 93.6 GPa.", "The integral of the spin density's size, which is 1.90 μB per atom, changes by −2.81% when squeezed and by +2.52% when stretched, so d ln m/d ln V is 1.33. The net moment changes by −0.182 and +0.163 μB per formula unit."]}, "run_times": {"this_property": ["r²SCAN relaxation in a fixed cell, 3 runs (4 atoms, 15×15×15 k-mesh, spin-polarised, 1 step): 9 to 10 s each on 16 vCPUs, summing to 29 s."]}}